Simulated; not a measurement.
{"formula": "Na3PtIn3O8", "space_group": "R-3m", "property": "refractive index and optical absorption", "method": {"name": "r²SCAN by independent particles, moved to HSE06's gap, without excitons, local fields, phonons or spin–orbit coupling", "program": "dft", "known_error": "In our tests on 54 crystals with direct gaps over 1.2 eV, it missed the refractive index measured below the gap by 3% on average, while Abbe numbers were about a quarter too high, and absorption near the edge was often only half the measured."}, "notes": ["If p, d or f levels of Pt form a band edge, spin–orbit coupling mixes them, which can brighten a weak or forbidden transition, though not one that parity forbids, and can shrink the spread between polarisations.", "If this gap lies between the filled and the empty d levels of Pt, excitations within that shell can absorb light far below it.", "The onsets share the error of HSE06's gap. We have no test on such crystals, and in our tests on nine compounds of Pd, Pt or Ir without moments, none an oxide, fluoride or chloride, HSE06 missed the measured gap by 0.3 eV on average, either way.", "The remaining notes are on the crystal's structure and ground state.", "The gap of an oxide of Zn, Cd, In or tetravalent Sn in r²SCAN is often half the real one.", "With spin–orbit coupling a gap in r²SCAN is usually too narrow, so it needn't be nearer the real one than the gap without."], "caution": "Some of these results are doubtful; see the notes after them.", "values": {"refractive_index_at_long_wavelengths": 1.96, "electronic_permittivity": 3.83, "refractive_index_at_589_nm": 2.01, "refractive_index_at_589_nm_by_polarisation": {"across c": 2.06, "along c": 1.89}, "birefringence_at_long_wavelengths": 0.153, "birefringence_at_589_nm": 0.171, "abbe_number": 26, "onset_of_direct_absorption_at_1_per_μm_eV": 4.14, "onset_above_band_gap_eV": 0.61, "onset_of_direct_absorption_at_10_per_μm_eV": 5.16, "direct_absorption_at_589_nm_per_μm": 0, "efficiency_of_an_ideal_solar_cell_0.5_μm_thick_by_direct_absorption_percent": 0.1}, "structure": {"cell": {"a": 6.431, "c": 16.249}, "sites": [["Na", "9d", 0.5, 0, 0.5], ["Pt", "3a", 0, 0, 0], ["In", "9e", 0.5, 0, 0], ["O", "6c", 0, 0, 0.2622], ["O", "18h", 0.1555, 0.8445, 0.0665]], "relaxed_in": "r²SCAN", "starting_structure": "a calculated one from the Alexandria database"}, "ground_state": {"method": "r²SCAN", "program": "dft", "energy_above_hull_meV_per_atom": 1, "magnetic_order": "none"}, "notes_on_the_results": {"notes": ["Every transition is moved up by 1.03 eV, which makes the least direct gap 3.53 eV, as in HSE06. That is also its band gap.", "The transition across r²SCAN's least direct gap, at Γ, is forbidden or nearly so: its Kane energy 2|p|²/m is under 0.01 eV. The first transition at that point whose mean Kane energy is 1 eV or more lies 1.33 eV higher.", "Direct absorption that is under 1 per μm, but can still matter in a thick piece, begins at the least direct gap of 3.53 eV.", "Some polarisation reaches 1 per μm at 4.10 eV, and at 4.20 eV all of them do, a spread of 0.10 eV. By axis, it is first reached at 4.10 eV across c and 4.20 eV along c.", "Up to 11 eV, the mean ε₂, smoothed by 0.1 eV, has peaks of 6.0 at 6.2 eV, 4.8 at 7.2 eV and 3.1 at 10.3 eV.", "Spin–orbit coupling, which is left out, narrows the least direct gap by 0.19 eV, and may move the onsets by as much."]}, "run_times": {"this_property": ["HSE06 single point (15 atoms, 4×4×4 k-mesh): 21 s on 16 vCPUs (Intel Xeon).", "r²SCAN single point with independent-particle optics (15 atoms, 108 k-points, 115 bands, k·p interpolation between the k-points): 25 s on 4 vCPUs (AMD EPYC).", "r²SCAN single point with independent-particle optics (15 atoms, 108 k-points, 1 k-point for the optics, 27 empty bands): 7 s on 4 vCPUs (AMD EPYC).", "Together these used 7.7 vCPU-minutes."]}}